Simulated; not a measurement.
{"formula": "KCrF3", "space_group": "C2/m", "property": "magnetic ordering temperature, exchange couplings and magnons", "method": {"name": "r²SCAN+U (U = 1 eV on Cr) fit to collinear orders' energies, with a classical Monte Carlo", "program": "The DFT code and UppASD 6.0.2", "known_error": "On oxides and fluorides with a U it was mostly too low, and came within a quarter of the measured ordering temperature for 7 of 9 in our first test but only 1 of 11 in a second, where it gave 0.1 to 2 times the measured one, and it was far too high for a ferromagnetic iodide."}, "notes": ["These values belong to the calculated collinear order, which may well not be the real one, and another order would have others.", "The couplings are from the energies of collinear orders, with the relaxed crystal held. 24 runs were made, in cells of up to 20 atoms. The k-meshes have 32 to 64 points.", "The Curie–Weiss temperature is much rougher than an ordering temperature, and can have the wrong sign where couplings compete.", "A coupling's neighbours are the number of such pairs that an atom of its first site has, on average.", "With the same couplings, quantum spins S would have mean-field and Curie–Weiss temperatures (S + 1)/S times as large as these classical ones.", "With a U the couplings and magnons may still be too strong. Classical spins order too low, which can hide that in the temperature.", "An element's sites are numbered as they come in the structure.", "The remaining notes are on the crystal's structure and ground state.", "In our tests on five chlorides and bromides, the gap in r²SCAN with a U was up to 1.5 eV too narrow. We have tested no fluoride, whose gap may be several eV too narrow.", "r²SCAN+U can choose the wrong magnetic order, or give one to a crystal that really has none."], "caution": "The crystal's structure or ground state is in some doubt; see the notes after the results.", "structure": {"cell": {"a": 7.893, "b": 8.657, "c": 5.813, "beta": 132.88}, "sites": [["K", "4g", 0, 0.2477, 0], ["Cr", "2c", 0, 0, 0.5], ["Cr", "2d", 0, 0.5, 0.5], ["F", "4h", 0, 0.2278, 0.5], ["F", "4i", 0.2071, 0, 0.4138], ["F", "4i", 0.3127, 0, 0.0447]], "relaxed_in": "r²SCAN+U (U = 1 eV on Cr)", "starting_structure": "a measured one from the Crystallography Open Database"}, "values": {"neel_temperature_K": 76, "mean_field_temperature_K": 134, "curie_weiss_temperature_K": 115, "model_keeps_the_order": null, "magnon_bandwidth_meV": null, "mean_spins_with_what_they_induce_μB": {"Cr1": 4.0, "Cr2": 4.0}, "chief_couplings": [{"pair": "Cr1–Cr2", "distance_Å": 3.95, "neighbours": 2, "spins": "opposed", "J_meV": -1.1}, {"pair": "Cr1–Cr2", "distance_Å": 4.26, "neighbours": 2, "spins": "parallel", "J_meV": 7.7}, {"pair": "Cr1–Cr2", "distance_Å": 4.33, "neighbours": 2, "spins": "parallel", "J_meV": 8.5}, {"pair": "Cr1–Cr1", "distance_Å": 5.8, "neighbours": 2, "spins": "opposed", "J_meV": -0.14}, {"pair": "Cr1–Cr1", "distance_Å": 6.07, "neighbours": 4, "spins": "parallel", "J_meV": 0.1}, {"pair": "Cr1–Cr1", "distance_Å": 7.89, "neighbours": 2, "spins": "parallel", "J_meV": -0.41}, {"pair": "Cr2–Cr2", "distance_Å": 5.86, "neighbours": 4, "spins": "opposed", "J_meV": -0.06}, {"pair": "Cr2–Cr2", "distance_Å": 6.07, "neighbours": 4, "spins": "parallel", "J_meV": 0.16}, {"pair": "Cr2–Cr2", "distance_Å": 7.89, "neighbours": 2, "spins": "parallel", "J_meV": -0.47}]}, "measured": ["The measured magnetic order is antiferromagnetic, canted, with weak ferromagnetism, at 2.5 K, by neutron diffraction, on a polycrystal (Xiao et al., arXiv:1009.3239, 2010).", "The measured Néel temperature is 79.5 K, where incommensurate order sets in, from the heat capacity, on a polycrystal (Xiao et al., arXiv:1009.3239, 2010).", "A real order can be non-collinear, or repeat over a longer distance than any of the few arrangements that are calculated.", "Measured on KCrF3 (I4/mcm): Curie-Weiss temperature 0 K (fitted 85-350 K).", "Measured on KCrF3 (tetragonally distorted perovskite, I4/mcm): Curie-Weiss temperature 5 K.", "Measured on KCrF3 (I4/mcm): Curie-Weiss temperature 2.7 K (magnetic susceptibility)."], "ground_state": {"method": "r²SCAN+U", "program": "dft", "energy_above_hull_meV_per_atom": 43, "magnetic_order": "antiferromagnetic"}, "notes_on_the_results": {"notes": ["They are fitted to E = −Σ J e·e over pairs of unit vectors, so a positive J favours parallel spins. There are 14 couplings, out to 7.9 Å, which take in those of longer bonds. Of the couplings, 5 are too small to tell from none, and taken as none. The fit has no separate term for one bond within that reach. The fit misses the energies by 0.07 meV per spin, where those energies span 35 meV per spin.", "All of one atom's couplings add up to: Cr1 +34.4, Cr2 +34.4 meV. In such a sum each counts as positive where it favours this order. In the model, parallel spins lie 2.4 meV per spin above this order, with the structure held.", "Cooled in UppASD, the model ends in a spiral or canted state, 0.10 meV per spin below this order. That gain is 0.5% of the cooled state's energy. In that state the Cr1–Cr2 pairs at 3.95 Å that are opposed in this order have a mean cosine of −0.71, and the Cr2–Cr2 pairs at 7.89 Å that are parallel in this order have a mean cosine of 0.00. The gain is under twice what the fit misses its own energies by, so it doesn't show which state is really lower.", "In a classical Monte Carlo (UppASD) the cooled state orders at 76 K, against 134 K in mean field. That state isn't the collinear order that was calculated, but is nearly level with it and has no net moment either, so its temperatures are taken for the crystal's.", "The remaining notes are on the crystal's structure and ground state.", "The lowest calculated mixture of competing phases rests on the fitted energy of Cr, with which that metal's compounds are usually off by 0.1 eV for each of its atoms, and seldom by over 0.3. Alloys and other metal-rich compounds of Cr are left out in r²SCAN+U, and one of them might lower the mixture."]}, "run_times": {"this_property": ["r²SCAN+U single point, 16 runs (spin-polarised): from 14 s (10 atoms, 4×4×4 k-mesh) to 32 s (20 atoms, 32 k-points) on 4 vCPUs (AMD EPYC), summing to 6.9 min.", "r²SCAN+U single point, 8 runs (20 atoms, 32 k-points, spin-polarised): 12 to 20 s each on 16 vCPUs (AMD EPYC), summing to 1.9 min.", "UppASD, classical Heisenberg Monte Carlo temperature scan with the model's ground state (4 spins and 30 couplings per cell, supercells of some thousands of spins): 46 s on 16 vCPUs (AMD EPYC).", "Together these used 71 vCPU-minutes."]}}